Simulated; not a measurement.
{"formula": "Gd2Cl5", "space_group": "P2_1/m", "property": "relaxed structure and formation energy", "method": {"name": "r²SCAN+rVV10", "program": "dft", "known_error": "On compounds with a large volume per atom in our tests, it missed measured formation enthalpies by 0.06 eV per atom and volumes by 1.7% on average. Its competing phases and elements may have used any of our builds. Put on one zero, their energies agreed within 0.13 meV per atom in nine of ten, but about one magnetic run in fifty ended in another state."}, "notes": ["A learned potential took the relaxation's first steps, and DFT finished it. No distortion of lower symmetry was looked for, except any that an order of spins or orbitals brings, so the crystal may be unstable against one.", "The hull is built from a list of measured and predicted phases of these elements, in the same method. Most of those were relaxed by a learned potential and then loosely by DFT, which in a few left the potential's cell as it was.", "A label such as Gd1 counts that element's sites, in the structure's order.", "The formation energy is relative to ferromagnetic hcp Gd and Cl₂ molecules.", "Our list of phases has no other structure of this formula, so none was compared.", "r²SCAN+rVV10 can choose the wrong magnetic order, or give one to a crystal that really has none."], "caution": "Some of these results are doubtful; see the notes after them.", "structure": {"cell": {"a": 7.209, "b": 3.895, "c": 12.314, "beta": 88.71}, "sites": [["Gd", "2e", 0.0744, 0.25, 0.1617], ["Gd", "2e", 0.5749, 0.25, 0.6597], ["Cl", "2e", 0.1459, 0.25, 0.9299], ["Cl", "2e", 0.3116, 0.25, 0.4883], ["Cl", "2e", 0.6677, 0.25, 0.2716], ["Cl", "2e", 0.6539, 0.25, 0.8801], ["Cl", "2e", 0.9554, 0.25, 0.6779]], "relaxed_in": "r²SCAN+rVV10", "before_relaxation": {"source": "a calculated one, made by putting other elements into a structure from the Materials Project or the Crystallography Open Database and relaxing it with the learned potential PET-OMat", "space_group": "P2_1/m", "cell": {"a": 7.578, "b": 3.963, "c": 12.852, "beta": 90.35}, "sites": [["Gd", "2e", 0.0726, 0.25, 0.1568], ["Gd", "2e", 0.5774, 0.25, 0.6559], ["Cl", "2e", 0.1423, 0.25, 0.9311], ["Cl", "2e", 0.3155, 0.25, 0.4847], ["Cl", "2e", 0.6456, 0.25, 0.2778], ["Cl", "2e", 0.6652, 0.25, 0.8719], ["Cl", "2e", 0.9493, 0.25, 0.6856]]}}, "values": {"formation_energy_eV_per_atom": -2.597, "energy_above_hull_meV_per_atom": 0, "cohesive_energy_eV_per_atom": 4.76, "band_gap_eV": 0.53, "gap_is_direct": false, "least_direct_gap_eV": 1.14, "density_g_per_cm3": 4.72, "volume_Å3_per_atom": 24.69, "magnetic_order": "ferromagnetic", "kind_of_order_is_decided_in_this_method": false, "net_moment_μB_per_formula_unit": 15.0, "dimensions_of_bonding": 3, "is_polar": false, "nearest_neighbours_Å": {"Gd–Cl": 2.74}, "neighbours": {"Gd1": "8 Cl at 2.77 to 3.20 Å", "Gd2": "7 Cl at 2.74 to 2.87 Å", "Cl1, Cl2 and Cl4": "3 Gd at 2.77 to 2.89 Å", "Cl3": "3 Gd (2 at 2.74 and 1 at 3.20 Å, the nearest two 91° apart)", "Cl5": "3 Gd (1 at 2.76 and 2 at 2.78 Å)"}, "shortest_distances_of_other_pairs_Å": {"Gd–Gd": 3.9}, "lowest_mixture_of_other_formulas": [{"formula": "GdCl3", "space_group": "P6_3/m", "share_of_atoms": 0.571, "formation_energy_eV_per_atom": -2.69, "structure_is_from": "the Materials Project"}, {"formula": "GdCl2", "space_group": "R3m", "share_of_atoms": 0.429, "formation_energy_eV_per_atom": -2.429, "structure_is_from": "Alexandria"}], "energy_above_that_mixture_meV_per_atom": -19}, "notes_on_the_results": {"notes": ["Through its 8 Cl, Gd1 shares faces with 2 Gd, edges with 4 Gd, and corners with 2 Gd. Through its 7 Cl, Gd2 shares edges with 6 Gd, and corners with 2 Gd.", "The crystal's strongest bonds, judged by their lengths, formed layers before its relaxation, and now form a three-dimensional network. A bond that joins them, Gd–Cl, has shortened from 3.60 to 3.20 Å.", "The magnetic order is undecided, since the lowest states are too close to rank with confidence.", "The band gap runs from the top of the valence bands at a point near k = (0, 0.31, 0.48) in the majority spin to the bottom of the conduction bands at the zone-boundary point k = (0, 0.5, 0) in the other. The least direct gap within one spin lies at the zone-boundary point k = (0.5, 0, 0.5). Here k is in the reciprocal axes of the conventional cell.", "At its size, the gap in r²SCAN+rVV10 is typically 20 to 40% too narrow, by our tests, and can be under half the real one."]}, "run_times": {"relaxation_and_ground_state": ["The learned potential PET-OMat, first guess at the structure, which DFT may not use (14 atoms): 10 s on 4 vCPUs (AMD EPYC).", "r²SCAN+rVV10 single point, 16 runs (spin-polarised): from 14 s (14 atoms, 24 k-points) to 2.1 min (14 atoms, 60 k-points, light settings) on 4 vCPUs, summing to 12 min.", "r²SCAN+rVV10 single point, 8 runs (spin-polarised): from 3 s (28 atoms, 28 k-points, light settings) to 4 s (14 atoms, 120 k-points) on one H100 GPU, summing to 25 s.", "r²SCAN+rVV10 single point, 13 runs (spin-polarised): from 8 s to 44 s (both of those: 28 atoms, 28 k-points, light settings) on 16 vCPUs, summing to 3.9 min.", "r²SCAN+rVV10 relaxation (14 atoms, 60 k-points, spin-polarised, 8 steps): 5 s on one H100 GPU.", "r²SCAN+rVV10 relaxation (14 atoms, 60 k-points, spin-polarised, 2 steps): 2.4 min on 4 vCPUs (AMD EPYC 7R43).", "r²SCAN+rVV10 single point with band energies, 3 runs (14 atoms, 120 k-points, spin-polarised): from 15 s (bands at 47 k-points) to 46 s (bands at 130 k-points) on 16 vCPUs, summing to 76 s.", "Together these used 2.3 vCPU-hours and 30 s of an H100."]}}